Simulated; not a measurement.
{"formula": "V5As3", "space_group": "I4/mcm", "property": "electric field gradients and quadrupole couplings", "method": {"name": "r²SCAN", "program": "dft", "known_error": "In our tests on 74 crystals, none a known magnet or with a U, 83 quadrupole couplings lay typically 10% from the measured ones, but small ones can be far off, and in four salts with nearly degenerate d orbitals Fe's Mössbauer splittings were mostly 1.6 to 3 times too large."}, "notes": ["The gradients are for atoms at rest. Vzz is the tensor's principal value of largest size. A coupling is the size of eQVzz/h, for the isotope's tabulated quadrupole moment Q (Stone, IAEA, INDC(NDS)-0833, 2021). A site's number counts its element's sites in the structure's order.", "The gradients are those of the magnetic state, whose order, uneven filling of the orbitals or slight distortion can give a site a gradient or an asymmetry that the structure's symmetry forbids. Where it makes a site's atoms differ, the largest is given. An NQR line leaves out the hyperfine field of that order, which would split it.", "The remaining notes are on the crystal's structure and ground state.", "A real form can lie above another if it is made at high pressure or temperature. DFT can also misrank two forms, as r²SCAN puts rutile above anatase, and hcp Co above bcc.", "r²SCAN can give a metal moments that are too large, or that the real one lacks, and can choose the wrong order."], "caution": "Some of these results are doubtful; see the notes after them.", "structure": {"cell": {"a": 9.513, "c": 4.906}, "sites": [["V", "4b", 0, 0.5, 0.25], ["V", "16k", 0.0801, 0.2272, 0], ["As", "4a", 0, 0, 0.25], ["As", "8h", 0.1625, 0.6625, 0]], "relaxed_in": "r²SCAN", "starting_structure": "a calculated one from the Materials Project"}, "values": {"sites": {"V1": {"Vzz_1e21_V_per_m2": -3.09, "asymmetry": 0.0, "isotope": "51V", "quadrupole_coupling_size_MHz": 3.89, "highest_NQR_line_MHz": 0.834}, "V2": {"Vzz_1e21_V_per_m2": 2.56, "asymmetry": 0.71, "isotope": "51V", "quadrupole_coupling_size_MHz": 3.22, "highest_NQR_line_MHz": 0.653}, "As1": {"Vzz_1e21_V_per_m2": 17.7, "asymmetry": 0.0, "Vzz_axis": "along c (towards a neighbouring As)", "isotope": "75As", "quadrupole_coupling_size_MHz": 133, "highest_NQR_line_MHz": 66.5}, "As2": {"Vzz_1e21_V_per_m2": 11.1, "asymmetry": 0.63, "Vzz_axis": "along c", "isotope": "75As", "quadrupole_coupling_size_MHz": 83.7, "highest_NQR_line_MHz": 44.6}}}, "ground_state": {"method": "r²SCAN", "program": "dft", "energy_above_hull_meV_per_atom": 99, "magnetic_order": "antiferromagnetic"}, "notes_on_the_results": {"notes": ["By Löwdin's projections, As1's p orbital along the axis of Vzz holds 1.03 electrons, and the two across it 1.38 each on average; As2's p orbital along the axis of Vzz holds 1.24 electrons, and the two across it 1.33 each on average. These counts move charge from anions to cations, so they compare only between sites with like neighbours, and to about 0.03 electron. In our tests such counts followed large changes of a gradient, but not always those of about 10%.", "At V1 and V2, a coarser mesh of k-points may change the gradient by up to a quarter, or by 0.04 × 10²¹ V/m² where it is small.", "The remaining notes are on the crystal's structure and ground state.", "Another structure of this formula, one from the Materials Project in space group Pnma, lies 74 meV per atom below the crystal."]}, "run_times": {"this_property": ["r²SCAN single point with electric field gradients, 2 runs (16 atoms, spin-polarised): 78 s (384 k-points) and 2.3 min (1,029 k-points) on 16 vCPUs (AMD EPYC).", "r²SCAN single point (16 atoms, 384 k-points, spin-polarised): 69 s on 16 vCPUs (AMD EPYC).", "Together these used 75 vCPU-minutes."]}}